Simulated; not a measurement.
{"formula": "Dy2Mn3Si5", "space_group": "P4/mnc", "property": "magnetic ground state among collinear orders", "method": {"name": "r²SCAN", "program": "our DFT code", "known_error": "On metals of V to Ni other than oxides and halides in our tests, it told rightly whether a magnet has a net moment or is an antiferromagnet in 82 of 96, made strong magnets' net moments 14% too large on average, and gave moments to 13 of 22 that have no magnetic order. Its competing phases and elements may have used any of our builds. Put on one zero, their energies agreed within 0.13 meV per atom in nine of ten, but about one magnetic run in fifty ended in another state."}, "notes": ["The moments are spins alone, and a site's is that within a sphere whose radius is about 0.4 of its atom's shortest bond.", "A label such as Mn1 counts that element's sites, in the structure's order.", "The polarisation is averaged over about 0.1 eV.", "Moments that are too large can reverse the polarisation's sign, as they do in iron.", "Dy is calculated as trivalent, with its 4f electrons held in the core, so their moment and levels are left out. Its PAW file is pslibrary's, regenerated with an added f projector that was set by agreement with VASP.", "In our tests r²SCAN made most magnetic metals' net moments too large, a few by over half. A weak moment can be several times too large, and even a large one may not be real."], "caution": "Some of these results are doubtful; see the notes after them.", "values": {"magnetic_order_without_4f_moments": "ferrimagnetic", "kind_of_order_is_decided_in_this_method": false, "net_moment_without_4f_moments_μB_per_formula_unit": 1.75, "magnetisation_without_4f_moments_T": 0.13, "site_moments_without_4f_moments_μB": {"Dy": [0.01, -0.04], "Mn1": 1.95, "Mn2": [2.41, -2.45], "Si1": [0.09, -0.09], "Si3": [0.02, -0.1]}, "spin_polarisation_at_fermi_level_percent_without_4f_moments": 12, "list_of_orders": [{"order": "spins opposed in none of the Mn2–Mn2 pairs at 2.69 Å, none of the Mn1–Mn1 pairs at 2.73 Å, half of the Mn1–Mn2 pairs at 4.26 Å and all of the Mn1–Mn1 pairs at 7.47 Å", "energy_meV_per_magnetic_atom": -47}, {"order": "the ground state's order (spins opposed in none of the Mn2–Mn2 pairs at 2.69 Å, none of the Mn1–Mn1 pairs at 2.73 Å, half of the Mn1–Mn2 pairs at 4.26 Å and none of the Mn1–Mn1 pairs at 7.47 Å)", "energy_meV_per_magnetic_atom": -47}, {"order": "spins opposed in none of the Mn2–Mn2 pairs at 2.69 Å, half of the Mn1–Mn1 pairs at 2.73 Å, 3/4 of the Mn1–Mn2 pairs at 4.26 Å and none of the Mn1–Mn1 pairs at 7.47 Å", "energy_meV_per_magnetic_atom": -41}, {"order": "parallel spins", "energy_meV_per_magnetic_atom": 0}, {"order": "spins opposed in all of the Mn2–Mn2 pairs at 2.69 Å, none of the Mn1–Mn1 pairs at 2.73 Å, half of the Mn1–Mn2 pairs at 4.26 Å and none of the Mn1–Mn1 pairs at 7.47 Å", "energy_meV_per_magnetic_atom": 46}]}, "structure": {"cell": {"a": 10.608, "c": 5.49}, "sites": [["Dy", "8h", 0.0742, 0.2402, 0], ["Mn", "4d", 0, 0.5, 0.25], ["Mn", "8h", 0.3612, 0.6178, 0], ["Si", "4e", 0, 0, 0.227], ["Si", "8g", 0.1753, 0.6753, 0.25], ["Si", "8h", 0.1823, 0.4795, 0]], "relaxed_in": "r²SCAN", "starting_structure": "a calculated one from the Materials Project"}, "ground_state": {"method": "r²SCAN", "program": "our DFT code", "energy_above_hull_meV_per_atom": 0}, "notes_on_the_results": {"notes": ["By their coarse meshes of k-points, the list's energies can be several meV off.", "Learned potentials relaxed some other structures of this formula and put them higher, and DFT didn't calculate them, so one may still be lower.", "The magnetic order is undecided, since the lowest states are too close to rank with confidence. One of them has opposed spins and no net moment, and the values are for another. Spins are parallel out to 3.86 Å, and opposed in half of the Mn1–Mn2 pairs at 4.26 Å and in half at 4.53 Å.", "This is the lowest state found from 55 collinear starts. The list's distances and energies, per Mn, are from rougher runs with fewer k-points, on the structure relaxed from parallel spins. With the two compared states relaxed and with the full k-points, this state lies 60 meV per Mn below parallel spins. The order that is lowest in the list ends 3.4 meV per Mn above this one. The list leaves out further states, from −40 up.", "In its magnetic order, a distortion shifts atoms by up to 0.07 Å, which is averaged out in the structure that is given."]}}